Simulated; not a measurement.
{"formula": "C12H16CoN2O8", "space_group": "Imm2", "property": "surface energy and band edges", "of": {"face": "(0 1 1)", "terminations": ["N, with 2 H at 0.13 Å, H at 0.37 Å and 2 C at 0.58 Å beneath it as cut", "2 O, with C at 0.59 Å beneath it as cut"]}, "method": {"name": "r²SCAN+rVV10 on a slab", "program": "dft"}, "notes": ["The cut isn't flat, but goes round some atoms.", "The cut breaks 1.7 N–Co (2.16 Å) bonds per nm², besides 3.4 H···O (1.72 to 1.73 Å) hydrogen bonds, for the two new faces together.", "The slab's two sides differ, so its energy and stress are their means, and any pair of numbers is in the order of the terminations.", "The slab is bare and stoichiometric. A learned potential (PET-OMat) chose its cut.", "The remaining notes are on the crystal's structure and ground state.", "Without a U, the gap in r²SCAN+rVV10 of a compound with moments on an open d shell can be several times too narrow.", "r²SCAN+rVV10 can choose the wrong magnetic order, or give one to a crystal that really has none."], "caution": "Some of these results are doubtful; see the notes after them.", "structure": {"cell": {"a": 9.365, "b": 10.174, "c": 7.109}, "sites": [["N", "2a", 0, 0, -0.012], ["N", "2a", 0, 0, 0.381], ["H", "4c", 0.2205, 0, 0.0072], ["H", "4c", 0.2215, 0, 0.3593], ["H", "4d", 0, 0.2572, 0.3971], ["H", "4d", 0, 0.3777, 0.695], ["H", "8e", 0.1454, 0.2106, 0.7952], ["H", "8e", 0.2378, 0.1594, 0.6172], ["Co", "2a", 0, 0, 0.6846], ["C", "4c", 0.1217, 0, 0.0866], ["C", "4c", 0.1219, 0, 0.2818], ["C", "4d", 0, 0.3509, 0.0479], ["C", "4d", 0, 0.3637, 0.3955], ["C", "4d", 0, 0.4313, 0.2251], ["C", "4d", 0, 0.4318, 0.5644], ["O", "8e", 0.1192, 0.3181, 0.9801], ["O", "8e", 0.1518, 0.1443, 0.6949]], "relaxed_in": "r²SCAN+rVV10", "starting_structure": "a measured one from the Crystallography Open Database", "slab": {"atoms": 234, "thickness_A": 17.5, "surface_cell": {"a": 7.79, "b": 15.33, "gamma": 103.3}}}, "values": {"mean_surface_energy_J_per_m2": null, "ionisation_energy_eV": null, "electron_affinity_eV": null}, "ground_state": {"method": "r²SCAN+rVV10", "program": "dft", "energy_above_hull_meV_per_atom": 151, "magnetic_order": "antiferromagnetic"}, "notes_on_the_results": {"notes": ["As cut, the slab seems to have an electric field inside, from a polar cut or from charge that passes between its sides, and it wasn't relaxed. Another termination of this face needn't have one. Such a field tilts a slab's levels, and makes its energy depend on its thickness. So its figures are unreliable, and none is given as a value.", "The remaining notes are on the crystal's structure and ground state.", "In its magnetic order, a distortion strains the crystal by up to 0.4% and shifts atoms by up to 0.01 Å, which is averaged out in the structure that is given."], "on_the_method": {"known_error": "None applies, since it gives no value."}}, "run_times": {"this_property": ["The learned potential PET-OMat, first guess at the structure, which DFT may not use (78 atoms): 29 s on 4 vCPUs (AMD EPYC).", "The learned potential PET-OMat, screening and relaxations of candidate slabs, 8 runs: from 9 s (at most 96 atoms) to 17 min (at most 200 atoms, 3 faces) on 16 vCPUs, summing to 54 min.", "r²SCAN+rVV10 single point, 16 runs (spin-polarised): from 33 s (78 atoms, 3×3×3 k-mesh) to 20 min (234 atoms, 35 k-points, cell with vacuum) on 16 vCPUs (AMD EPYC), summing to 1.9 h.", "r²SCAN+rVV10 single point with band energies (78 atoms, 12 k-points, bands at 1 k-point, spin-polarised): 34 s on 16 vCPUs (AMD EPYC).", "HSE06 single point with band energies (78 atoms, 12 k-points, bands at 1 k-point, spin-polarised): 98 s on 32 vCPUs (AMD EPYC).", "Together these used 46 vCPU-hours.", "These runs were for 4 cuts of its faces together."]}}